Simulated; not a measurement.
{"formula": "Y4PdAg", "space_group": "F-43m", "property": "orbital make-up of the electronic states", "method": {"name": "r²SCAN, with Löwdin's projections of the states", "program": "our DFT code", "known_error": "In our tests on 61 crystals, our DFT code and VASP agreed within 0.05 eV on a centre and 1 point on a share nine times in ten, but another choice of orbitals often changes a share by 10 to 60% of itself, and typically moves a centre by 0.1 eV, or by 0.3 for an early metal's d and 0.7 for a metal's p."}, "notes": ["Our DFT code projects the states on free atoms' orbitals, made orthogonal by Löwdin's method, and our own script averages over energy, so counts and shares are approximate.", "A shell's centre is the mean energy of the middle 80% of its filled states, over all its element's atoms, and its marks are the means around their 10% and 90% points. Its count includes its share of the bonds, so a formally empty shell has one too.", "Energies are from the Fermi level, and states are counted down to −12 eV, or −17 for Y 4d. A shell may have gaps between its marks, so its centre is a mean and needn't be a level. Weight in a distant band can pull a mark far out, and the centre too.", "Densities of states are of both spins, and are converged to about 5%, except beside narrow peaks and in dips. Those at the Fermi level are averaged over about 0.1 eV, so beside a steep edge they take in its tail.", "The rest of the states lies in shells that aren't named, such as most elements' outer s, or in no orbital, as between the atoms. Most metals' empty p shells aren't projected on, so their neighbours' counts and shares take in part of that weight.", "The d shell of Y is wide enough to take in part of the neighbours' states, so its weight in the filled states and at the Fermi level can be too high."], "structure": {"cell": {"a": 13.578}, "sites": [["Y", "16e", 0.108, 0.108, 0.108], ["Y", "24f", 0.3155, 0, 0], ["Y", "24g", 0.5616, 0.25, 0.25], ["Pd", "16e", 0.8959, 0.8959, 0.8959], ["Ag", "16e", 0.3325, 0.3325, 0.3325]], "relaxed_in": "r²SCAN", "starting_structure": "a calculated one from the Alexandria database"}, "values": {"filled_shells": {"Y 4d": {"electrons_per_atom": 2.1, "centre_eV": -1.39, "lower_mark_eV": -3.9, "upper_mark_eV": -0.2}, "Pd 4d": {"electrons_per_atom": 9.2, "centre_eV": -3.76, "lower_mark_eV": -4.1, "upper_mark_eV": -3.3}, "Ag 4d": {"electrons_per_atom": 9.7, "centre_eV": -4.92, "lower_mark_eV": -5.3, "upper_mark_eV": -4.5}}, "states_at_the_fermi_level_per_eV_per_atom": 0.84, "mean_states_per_eV_per_atom_in_ranges_from_the_fermi_level": {"−1.5 to 0 eV": 0.72, "−0.3 to 0 eV": 0.99, "0 to 0.3 eV": 0.96, "0 to 1.5 eV": 1.05}, "shares_at_the_fermi_level_percent": {"Y 4d": 78, "Pd 4d": 1, "Ag 4d": 1, "the rest": 19}, "states_at_the_fermi_level_per_eV_per_atom_of_its_element": {"Y 4d": 0.99, "Pd 4d": 0.069, "Ag 4d": 0.064}}, "ground_state": {"method": "r²SCAN", "program": "our DFT code", "energy_above_hull_meV_per_atom": 3, "magnetic_order": "none"}, "notes_on_the_results": {"notes": ["Within 1.5 eV of the Fermi level the density of states, per eV and atom and averaged over about 0.1 eV, is highest (1.56) at +0.80 eV. Within 1.5 eV of the Fermi level it is lowest (0.35) at −0.60 eV."]}, "run_times": {"this_property": ["Our DFT code, r²SCAN single point with density of states (24 atoms, 5×5×5 k-mesh, 9×9×9 k-mesh for the density of states): 2.9 min on 16 vCPUs (Intel Xeon)."]}}